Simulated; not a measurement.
{"formula": "Ca3Ga2P4", "space_group": "C2/c", "property": "Seebeck coefficient against doping and temperature", "of": {"carriers": "electrons"}, "method": {"name": "Boltzmann equation at a constant relaxation time, on r²SCAN's bands with spin–orbit coupling", "program": "The DFT code and BoltzTraP2 26.3.1"}, "notes": ["BoltzTraP2 interpolated the bands from 409 k-points that symmetry leaves distinct, and misses further points near the edges by about 3 meV.", "Each mass is that of one parabolic band with as many electrons and the same conductivity or Seebeck coefficient.", "The values without an axis are for grains of all orientations side by side. In so low a symmetry the axes are the conductivity's principal ones, which are found anew at each doping and temperature.", "While one sign of carrier conducts, the coefficient depends on how the relaxation time changes with energy, and not on its length. The second set of values has scattering in proportion to the density of states, which in doped crystals missed measurements by more, nearly always falling short, and sometimes had the wrong sign.", "Doping only moves the Fermi level in the static crystal's bands, which is crude at 10²¹ per cm³. Phonon drag and polarons are left out, and whether the crystal can be so doped or so heated isn't calculated.", "The remaining notes are on the crystal's structure and ground state.", "The gap in r²SCAN is typically 20 to 30% too narrow, by our tests."], "caution": "Some of these results are doubtful; see the notes after them.", "values": {"net_doping_per_cm3": [1e+18, 1e+19, 1e+20, 1e+21], "seebeck_coefficient_microvolt_per_K": {"300 K": [-542, -352, -208, -99], "600 K": [-711, -514, -322, -150], "900 K": [-760, -568, -371, -182]}, "seebeck_coefficient_with_scattering_by_density_of_states_microvolt_per_K": {"300 K": [-412, -219, -52, -28], "600 K": [-565, -368, -180, -67], "900 K": [-602, -456, -264, -113]}, "seebeck_coefficient_by_axis_microvolt_per_K": {"best conducting": {"300 K": [-563, -373, -224, -94], "600 K": [-714, -516, -323, -142], "900 K": [-758, -563, -366, -174]}, "second": {"300 K": [-514, -323, -178, -92], "600 K": [-694, -497, -308, -151], "900 K": [-758, -565, -370, -187]}, "third": {"300 K": [-552, -362, -223, -116], "600 K": [-728, -531, -339, -162], "900 K": [-765, -579, -382, -188]}}, "conductivity_over_relaxation_time_1e18_per_ohm_m_s": {"300 K": [0.04, 0.39, 3.2, 22], "600 K": [0.024, 0.24, 2.3, 19], "900 K": [0.019, 0.19, 1.8, 16]}, "conductivity_over_relaxation_time_by_axis_1e18_per_ohm_m_s": {"best conducting": {"300 K": [0.047, 0.46, 4.1, 31], "600 K": [0.031, 0.31, 3.0, 25], "900 K": [0.024, 0.24, 2.4, 21]}, "second": {"300 K": [0.047, 0.45, 3.4, 18], "600 K": [0.022, 0.22, 2.1, 16], "900 K": [0.017, 0.17, 1.6, 14]}, "third": {"300 K": [0.026, 0.26, 2.2, 17], "600 K": [0.018, 0.18, 1.7, 15], "900 K": [0.015, 0.15, 1.5, 14]}}, "undoped_seebeck_coefficient_microvolt_per_K": {"900 K": 347}, "undoped_seebeck_coefficient_with_scattering_by_density_of_states_microvolt_per_K": {"900 K": 699}, "undoped_seebeck_coefficient_by_axis_microvolt_per_K": {"best conducting": {"900 K": 540}, "second": {"900 K": 86}, "third": {"900 K": 280}}, "undoped_conductivity_over_relaxation_time_1e18_per_ohm_m_s": {"900 K": 0.0024}, "undoped_conductivity_over_relaxation_time_by_axis_1e18_per_ohm_m_s": {"best conducting": {"900 K": 0.0033}, "second": {"900 K": 0.002}, "third": {"900 K": 0.0019}}, "undoped_carriers_of_each_sign_per_cm3": {"900 K": 3.3e+16}, "fermi_level_above_the_conduction_band_bottom_eV": {"300 K": [-0.09, -0.02, 0.05, 0.14], "600 K": [-0.27, -0.15, -0.03, 0.11], "900 K": [-0.49, -0.31, -0.13, 0.07]}, "conductivity_mass_in_electron_masses": {"300 K": [0.7, 0.72, 0.87, 1.3], "600 K": [1.2, 1.2, 1.2, 1.5], "900 K": [1.5, 1.5, 1.5, 1.7]}, "seebeck_mass_in_electron_masses": {"300 K": [1.5, 1.5, 2.2, 3.6], "600 K": [2.7, 2.7, 2.8, 3.0], "900 K": [2.8, 2.8, 2.8, 2.7]}, "highest_power_factor_over_relaxation_time_1e10_W_per_m_K2_s": {"300 K": 24, "600 K": 42, "900 K": 54}, "doping_at_that_power_factor_per_cm3": {"300 K": 6e+20, "600 K": 8e+20, "900 K": 1e+21}, "seebeck_coefficient_at_that_power_factor_microvolt_per_K": {"300 K": -128, "600 K": -169, "900 K": -182}, "gap_of_these_bands_eV": 1.31}, "structure": {"cell": {"a": 12.619, "b": 9.851, "c": 6.454, "beta": 91.02}, "sites": [["Ca", "4e", 0, 0.1004, 0.25], ["Ca", "8f", 0.1215, 0.3728, 0.9759], ["Ga", "8f", 0.2026, 0.1213, 0.5918], ["P", "8f", 0.1141, 0.3279, 0.4785], ["P", "8f", 0.1539, 0.088, 0.9382]], "relaxed_in": "r²SCAN", "starting_structure": "a calculated one from the Materials Project"}, "ground_state": {"method": "r²SCAN", "program": "dft", "energy_above_hull_meV_per_atom": 0, "magnetic_order": "none"}, "notes_on_the_results": {"notes": ["The bands have a gap of 1.31 eV, against a gap of 1.31 eV without spin–orbit coupling.", "Within 0.3 eV of their bottom, the conduction bands have minima at a point near k = (0.33, 0, −0.02) (2 valleys), at a point near k = (0.48, 0.02, −0.42) (2 valleys, 0.08 eV higher), at a point near k = (0.21, 0, 0.03) (2 valleys, 0.10 eV higher) and at a point near k = (0.29, 0, 0) (2 valleys, 0.20 eV higher). Here k is in the reciprocal axes of the conventional cell. Valleys with a barrier of under 15 meV between them count as one.", "At 900 K and light doping, the undoped crystal's own electrons and holes shrink the second set's values, which then hang on the gap.", "The undoped values hang on the gap, and the coefficient above all on the assumption that electrons and holes have the same relaxation time. At 900 K they hold only for a perfect crystal, since a real one's defects can outnumber so few carriers. At 300 and 600 K the gap is too wide for the sums to give them.", "The highest power factor is sought among the dopings of 10¹⁷ to 10²¹ per cm³ that give the coefficient the carriers' own sign, and leave the Fermi level within 0.5 eV of the gap. At 900 K it is still rising at one of those limits."], "on_the_method": {"known_error": "In our only tests with gaps over 1 eV in r²SCAN, on three oxides and TiCoSb, whose gaps reach 2.2 eV, it fell short of all 14 measured coefficients, typically by a third."}}, "run_times": {"this_property": ["r²SCAN+SOC single point with band energies, 3 runs (18 atoms, 24 k-points): from 31 s (bands at 30 k-points) to 3.2 min (bands at 199 k-points) on 16 vCPUs (AMD EPYC), summing to 6.3 min.", "BoltzTraP2, band interpolation and Boltzmann transport (18 atoms, 11 bands, 409 irreducible k-points): 3 s on 4 vCPUs (AMD EPYC).", "BoltzTraP2, band interpolation and search for valleys (18 atoms, 11 bands, 409 irreducible k-points): 2 s on 4 vCPUs (AMD EPYC).", "Together these used 1.7 vCPU-hours."]}}